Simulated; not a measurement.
{"film": "Mo", "face": "Mo(110)", "precursor": "MoOCl3", "co_reactants": ["O2", "CH3OH"], "about": "A calculated cycle of thermal atomic layer deposition (ALD), in growth on one face of the film itself, so it says nothing of nucleation on another material. Its values are calculated, and use a measurement only where they say so. The precursor and the process may never have been tried, and volatility wasn't calculated. * marks an adsorbed species, (g) a gas and (s) a solid. Formulas show which atoms are joined, and no multiple bonds.", "caveat": "In rev-vdW-DF2's tests of this slab with Cl, CO and an adatom, a finer k-mesh than the energies' moved an energy of adsorption by up to 0.03 eV (1.5%), a wider cell (where the site was the same) by 0.02 eV (0.8%), and more held layers by 0.02 eV (0.9%), where the percentages are of those energies' mean size.", "series": ["Thermal ALD on Mo(110) with O2 and then CH3OH, in which the metal's precursor changes", "Thermal ALD on Mo(110) from MoOCl3, in which the co-reactant changes", "Thermal ALD from MoOCl3 and O2 and then CH3OH, in which the film or its face changes"], "conditions": "MoOCl3 at 10 Pa for 2 s, then O2 at 100 Pa for 10 s, then CH3OH at 100 Pa for 10 s, each followed by 5 s in vacuum. Single MoOCl3 units are in equilibrium with larger molecules, which are taken to land as such units with no barrier.", "method": {"slab": "The slab was cut from the crystal at rev-vdW-DF2's lattice (a = 3.149 Å), and is 6.7 Å thick, with its lowest 50% of atoms held.", "dft": "Plane-wave PAW DFT in our DFT code. Each adsorbed fragment and each step was calculated alone on a slab about 11 to 14 Å wide. Learned potentials proposed poses and paths, and rev-vdW-DF2 gave the structures and the adsorbates' harmonic vibrations. r²SCAN+rVV10, optB88-vdW and RPBE are single points on those. optB88-vdW is close kin to rev-vdW-DF2, so their agreement shows little. RPBE has no dispersion, and can leave a molecule unbound on those structures, which acts as a false barrier to its landing, so its kinetics means little for bulky precursors.", "network": "The steps were listed by rule: the loss of each ligand, the scissions of small fragments, chosen transfers of H and of ligands, and the ways to volatile products. A step outside that list may be faster. A metal complex or silane that any of our cycles doses is taken only in the pose in which it lands, even where a step makes it on the face. Some have a form that is lower by 0.2 to about 2 eV, so such a step can be far too slow. No step here joins C* to C2*, which can matter. ", "rates": "Harmonic transition-state theory, on the adsorbates' own modes less a saddle's lowest, with those under 50 cm⁻¹ raised to that, and ideal gases with their full entropy. There's no tunnelling, and equivalent paths count once. Diffusion and a molecule's landing in its adsorbed state are assumed to have no barrier. An atom joins or leaves a solid, with no barrier, as a bare adatom. On a flat face a lone one usually lies well above the solid, so the last ligand may leave more easily at a real step or island. A metal atom can also do so with one of the face's O, as at a kink, and in a further run with one halogen. Either can give etching, which may or may not be real. Where DFT's layers of a compound film's own elements, or of Al or Zn, gather into islands, atoms also pass straight between those and the solids, which can speed etching as well as growth, though a step's values are a lone adatom's. Other atoms first have to leave theirs.", "simulation": "Our own mean-field rate equations, with 15 sites a nm² and nothing fitted to measurements, ran from the clean face for up to 100 cycles. Residues can go on building up for thousands, so even a growth that isn't marked as still changing may later fall, or stop. By-products never return, one with a metal, Si or B but no C or H leaves no faster than its vapour pressure in that functional allows (where it isn't also a reactant, and the calculated solids and 100 Pa of O2 can make it up; RPBE's is often many powers of ten above the others', and can give false etching), and the face keeps its structure. In a cycle, residues stay on top and block the face, and a solid that their chemical potentials favour is only noted. The precursor was also run by itself, on the steps that all its cycles on this face share, and once more with its metal's carbides, nitrides, oxides and phosphides free to grow and one atomic layer of the film within reach. Any carbon of its own can also become graphite, with no barrier, in a third such run, and in no other. In those three its own O, and its N except on a nitride, are crowded as its other fragments are. No other solid has a surface of its own, so the model can miss the growth of an oxide that ends a real window. The cycles ended sooner only where they repeated exactly, or were very slow to integrate. Any others are marked as still changing if their deposit varied by over 5% plus 0.005 atoms a nm² in the last 30, unless they swing. A swing's mean can depend on the time steps. Bare foreign adatoms that are under 1e-20 a site name no solid, unless the face also holds islands of them, or bare carbon chains.", "crowding": "A fragment's binding weakens as in DFT's layers of it, or of one with the same two or more atoms other than H, and steeply beyond the densest, which a small cell can make too sharp for a large ligand. Any other, and NH3, is raised by the layer's spreading pressure times its van der Waals footprint, and if it's volatile by at most its binding. Any attraction in DFT's layers is left out, unless single atoms gather into islands. A gas with a calculated vapour pressure counts as volatile above 1e-4 Pa, a sharp switch that can itself start or stop the growth. Only this cycle's own layers lend their curves, so another cycle on this face may crowd the same fragment differently. A molecule that may lie on top of the layer takes almost no room, so one that evaporates slowly can pile up past a layer. A metal complex's saddle is raised as its reactants are, and any other by the mean of its two sides. There are no hydrogen bonds between unlike species, so NH3 and H2O are hindered too much. In 5678 of our rev-vdW-DF2 calculations of a fragment or a saddle in a layer of another, made after this rule was chosen, the mean rise was 0.52 eV, and 0.80 eV by this rule, whose mean error was 0.50 eV (77% of the rises' mean size). 40% of those layers were of O, CO, Cl or F, and 75% on pure metals. A full layer can jam, since a step's products need their whole size in it, which can give a false lack of growth. Growth can be very sensitive to those sizes: making one residue 7% smaller cut one cycle's a hundredfold, and giving fragments that differ only in H their own sizes, in place of one, moved some onsets by over 200 K, in several functionals alike. The model also assumes that H crowds only H, that bare metal atoms crowd only each other, that a co-reactant's own O, N, halogen, Si, B, Al or Zn species crowd only each other (but for O beside a halide or oxide precursor), and that all the rest crowd each other. In DFT's layers those groups do crowd each other. The assumption stands in for a real layer's defects and for reactions on top of it, so the groups' amounts can add up to more than a real face holds. One further run has a single group."}, "checks_against_measurements": ["This model missed our pass mark against published processes (70% of each outcome right, and temperatures within 50 K, better than guessing their median and 75% in order). So did an earlier version, whose cases guided its changes. It ran at its own doses, on flat faces, and is fitted to no case, but wasn't built blind to any. Growth counted, self-limited or not, at any temperature that the paper tried, unless one foreign solid stayed favoured. The figures are rev-vdW-DF2's. Its new cases are too few for a pass. Of 6 processes that grew the metal, it grew it in 3, but all of those are just old cases with one more dose. In 6 that grew an oxide or a nitride, it grew no metal, but nothing else either. For 7 precursors, its temperatures of decomposition were a mean 219 K from the published ones (42% of the absolute temperature; +162 K with its sign), or 120 K (23%; +40 K) if their carbon can become graphite, against 85 K for guessing their median. Many of the published ones are only upper bounds, and one is disputed. On the old cases, which are no test of the changes, it grew the metal in 19 of the 24 that did (RPBE in 4, and rev-vdW-DF2 in 2 if every adsorbate crowds every other), and wrongly in 3 of the 11 that didn't. It was off by 78 K (16%; +58 K) in 18 lowest reported temperatures of growth, against 47 K for guessing, and by 267 K (50%; +255 K) in 8 of decomposition, or 126 K (24%; +37 K) with graphite, against 86 K. Temperatures outside 50 to 650 °C count as those ends, and without graphite 9 of the 15 precursors didn't decompose below 650 °C. Most of the processes that grew the metal burn the ligands of Ru, Rh or Ir, and none confirms the model's growth from a chloride, or of a silicide or an aluminide.", "Against the tabulated enthalpies of 26 whole reactions of 12 precursors (halides, carbonyls and RuO₄), for each molecule of precursor, the mean absolute error was 1.57 eV (47% of the mean size) in rev-vdW-DF2, 1.59 (47%) in r²SCAN+rVV10, 1.94 (57%) in optB88-vdW and 1.76 (52%) in RPBE. Every one was too far uphill in every method, so the methods' spread doesn't show this error. VASP repeated three of them in all but RPBE, and was a further 0.05 to 0.36 eV uphill (2% to 13% of the error). In rev-vdW-DF2, 93 differences between them of over 0.3 eV (5.1 on average) were 15% off, and 95% had the right sign. So rev-vdW-DF2 missed our pass mark (0.5 eV and 15%). For 3 that burn two precursors' ligands, the mean absolute error was 5.53 eV (8.9% of the mean size) in rev-vdW-DF2, 4.46 (7.1%) in r²SCAN+rVV10, 5.67 (9.1%) in optB88-vdW and 4.88 (7.8%) in RPBE. So rev-vdW-DF2 missed our pass mark (the same).", "Against 15 barriers of small molecules on Ru, Rh, Ir and NiAl, derived from measurements (three are those of functionals that match molecular beams, one of them RPBE), the mean absolute error was 0.41 eV (46% of the mean size) in rev-vdW-DF2, 0.50 (55%) in r²SCAN+rVV10, 0.35 (39%) in optB88-vdW and 0.16 (18%) in RPBE. On average rev-vdW-DF2 put the 7 from the gas 0.56 eV (77%) too low, the 5 splittings on the surface 0.29 eV (31%) too low and the 3 recombinations 0.28 eV (22%) too high. In rev-vdW-DF2, 29 differences between them of over 0.2 eV (0.87 on average) were 58% off, and 86% had the right sign. So rev-vdW-DF2 missed our pass mark (0.2 eV and 25%, with differences under 50% off and 85% right in sign). RPBE met it. Trends between faces are barely tested. No measured case had a halogen, a precursor or a large ligand, or was on Mo or a silicide.", "Against 9 binding energies of H, O and small molecules on Ru, Rh and Ir, derived from measurements, the mean absolute error was 0.33 eV (29% of the mean size) in rev-vdW-DF2, 0.49 (43%) in r²SCAN+rVV10, 0.33 (29%) in optB88-vdW and 0.29 (25%) in RPBE. In rev-vdW-DF2, all of them were too strong. RPBE's error is mostly that of NH₃ and two alkanes, which it binds too weakly or not at all. In rev-vdW-DF2, 7 differences between them of over 0.2 eV (0.61 on average) were 25% off, and 100% had the right sign. So rev-vdW-DF2 missed our pass mark (0.2 eV and 25%, with differences under 50% off and 85% right in sign). Trends between faces are barely tested. No measured case had a halogen, a precursor or a large ligand, or was on Mo or a compound."], "this_network": {"fragments": 56, "steps": {"with a saddle": 98, "with no saddle on their lowest proposed path": 4, "with an estimated top": 6, "dropped, since a fragment of theirs falls apart by itself": 2, "left out for want of a value": 1}, "layers": 11, "left_out": ["MoCl* + H* → Mo* + HCl*"]}, "how_steps_are_given": "Each functional's list is the reaction energy and the barrier (electronic, in eV), and log10 of the rate constant per second at 200, 300 and 400 °C. All are for the bare face, and count from reactants that lie apart, so crowding changes them. A rate is the constant times each reactant's coverage, and a landing's is for one site at its dose's pressure. The bonds and the prefactor are rev-vdW-DF2's, and the prefactor goes with the electronic barrier at 300 °C. The lists of fastest steps rank only scissions, chosen transfers and desorption, and not additions or most other reverse steps, which may be faster.", "cycle": {"simulation": "rev-vdW-DF2's at 400 °C", "outcome": "no growth of Mo, with solid MoO2 favoured", "route": "A closed route for one unit of film, which doesn't run at any useful rate. It's pieced together from the commonest steps in any of that simulation's cycles, with a preference for taking up a co-reactant and for ordinary by-products. On balance this route takes up no O2.", "net": {"reaction": "MoOCl3(g) + 3/2 CH3OH(g) → Mo(s) + 3/2 HCHO(g) + 1/2 O2(g) + 3 HCl(g)", "electronic energy, and free energy at 200, 300 and 400 °C with each gas at 1 bar, in eV": {"rev-vdW-DF2": [4.59, 2.8, 2.51, 2.22], "r²SCAN+rVV10": [4.95, 3.16, 2.87, 2.58], "optB88-vdW": [4.81, 3.02, 2.73, 2.43], "RPBE": [4.63, 2.83, 2.54, 2.25]}, "agreement": "The functionals agree on the sign at 300 °C, where they differ by up to 0.36 eV, or 14% of its mean size.", "by_other_methods": {"about": "Enthalpy at 298 K, partly from measurement. The gases and the solid's free atoms are in each method, in Gaussians, with rev-vdW-DF2's vibrations. The atoms condense by their elements' measured enthalpies of sublimation (CRC Handbook, 2000), and a compound forms from its elements in rev-vdW-DF2. It has no spin–orbit coupling, whose lowering of a heavy atom would put deposition further downhill. No rate or simulation uses it. Against the tabulated enthalpies of 12 reductions of gaseous halides and oxides by H₂, the mean absolute error was 0.46 eV (20% of the mean size) in ωB97M-V, 0.55 (23%) in ωB97M(2) and 0.35 (15%) in CCSD(T). So ωB97M-V missed our pass mark (0.5 eV and 15%). On the 26 reactions by which the slabs' methods were checked, the mean absolute error was 0.72 eV (21% of the mean size) in ωB97M-V, 0.85 (25%) in ωB97M(2) and 0.32 (9.4%) in CCSD(T). On the 3 that burn ligands, the mean absolute error was 1.68 eV (2.7% of the mean size) in ωB97M-V, 1.68 (2.7%) in ωB97M(2) and 0.32 (2.1%) in CCSD(T) (on the 1 that gave a value). No scored case had Rh or Ir.", "enthalpy_at_25_°C_eV": {"CCSD(T)": 3.25, "ωB97M-V": 3.07, "ωB97M(2)": 3.64}}}, "doses": [{"dose": "MoOCl3", "sum": "MoOCl3(g) + 3 H* → Mo(s) + 3 HCl(g) + O*", "steps": [{"step": "MoOCl3(g) → MoOCl3*", "rev-vdW-DF2": [-5.36, 0.0, 3.7, 3.7, 3.7], "r²SCAN+rVV10": [-5.81, 0.0, 3.7, 3.7, 3.7], "optB88-vdW": [-5.28, 0.0, 3.7, 3.7, 3.7], "RPBE": [-3.18, 0.0, 3.7, 3.7, 3.7]}, {"step": "MoOCl3* → MoOCl2* + Cl*, with no saddle by assumption", "note": "Many starts of MoOCl3* fell apart as they relaxed on the learned potential PET-MAD, so the simulation lets it split and rejoin with no saddle, beside any path that has one. DFT didn't test that.", "reaction_energy_eV": {"rev-vdW-DF2": -0.36, "r²SCAN+rVV10": -0.29, "optB88-vdW": -0.4, "RPBE": -0.56}}, {"step": "MoOCl2* → MoCl2* + O*", "rev-vdW-DF2": [-0.74, 0.19, 10.3, 10.6, 10.9], "r²SCAN+rVV10": [-0.73, 0.15, 10.7, 11.0, 11.2], "optB88-vdW": [-0.75, 0.19, 10.3, 10.6, 10.9], "RPBE": [-0.85, 0.04, 11.9, 11.9, 12.0], "bonds_at_the_saddle": "Mo–O 2.53 Å", "log10_prefactor": 12.3}, {"step": "MoCl2* → MoCl* + Cl*", "rev-vdW-DF2": [0.04, 0.38, 8.8, 9.5, 10.0], "r²SCAN+rVV10": [-0.01, 0.35, 9.1, 9.8, 10.2], "optB88-vdW": [0.06, 0.4, 8.6, 9.3, 9.9], "RPBE": [0.11, 0.49, 7.7, 8.6, 9.2], "bonds_at_the_saddle": "Mo–Cl 2.88 Å", "log10_prefactor": 12.8}, {"step": "MoCl* → Mo* + Cl*", "rev-vdW-DF2": [-0.3, 0.09, 11.7, 11.9, 12.0], "r²SCAN+rVV10": [-0.32, 0.08, 11.8, 12.0, 12.1], "optB88-vdW": [-0.28, 0.09, 11.7, 11.9, 12.0], "RPBE": [-0.19, 0.14, 11.2, 11.5, 11.6], "bonds_at_the_saddle": "Mo–Cl 2.72 Å", "log10_prefactor": 12.7}, {"step": "Mo* → Mo(s)", "reaction_energy_eV": {"rev-vdW-DF2": -1.12, "r²SCAN+rVV10": -1.18, "optB88-vdW": -1.03, "RPBE": -0.99}}, {"step": "H* + O* → OH*", "times": "3", "rev-vdW-DF2": [1.12, 1.76, -4.9, -1.6, 0.7], "r²SCAN+rVV10": [1.17, 1.86, -5.9, -2.5, 0.0], "optB88-vdW": [1.12, 1.82, -5.4, -2.1, 0.3], "RPBE": [1.11, 1.74, -4.6, -1.4, 0.8], "bonds_at_the_saddle": "O–H 1.16 Å", "log10_prefactor": 13.9}, {"step": "Cl* + OH* → HCl* + O*", "times": "3", "note": "Its lowest proposed path had no saddle. Any further barrier is the height of a pose on that path over the lowest one.", "rev-vdW-DF2": [1.37, 1.37, 1.0, 3.4, 5.0], "r²SCAN+rVV10": [1.51, 1.51, -0.5, 2.2, 4.0], "optB88-vdW": [1.35, 1.35, 1.2, 3.6, 5.2], "RPBE": [1.16, 1.16, 2.9, 4.9, 6.3], "log10_prefactor": 15.4}, {"step": "HCl* → HCl(g)", "times": "3", "rev-vdW-DF2": [0.36, 0.36, 10.5, 11.1, 11.4], "r²SCAN+rVV10": [0.43, 0.43, 9.8, 10.4, 10.9], "optB88-vdW": [0.37, 0.37, 10.4, 11.0, 11.3], "RPBE": [-0.06, 0.0, 13.0, 13.1, 13.1], "log10_prefactor": 14.2}]}, {"dose": "O2", "sum": "O* → 1/2 O2(g)", "steps": [{"step": "2 O* → O2*, with no saddle by assumption", "times": "1/2", "note": "Many starts of O2* fell apart as they relaxed on the learned potential PET-MAD, so the simulation lets it split and rejoin with no saddle, beside any path that has one. DFT didn't test that.", "reaction_energy_eV": {"rev-vdW-DF2": 6.85, "r²SCAN+rVV10": 7.38, "optB88-vdW": 6.89, "RPBE": 6.29}}, {"step": "O2* → O2(g)", "times": "1/2", "rev-vdW-DF2": [1.65, 1.65, -1.2, 1.7, 3.7], "r²SCAN+rVV10": [1.42, 1.42, 1.2, 3.7, 5.4], "optB88-vdW": [1.7, 1.7, -1.8, 1.2, 3.3], "RPBE": [1.24, 1.24, 3.1, 5.3, 6.8], "log10_prefactor": 16.2}]}, {"dose": "CH3OH", "sum": "3/2 CH3OH(g) → 3/2 HCHO(g) + 3 H*", "steps": [{"step": "CH3OH(g) → CH3OH*", "times": "3/2", "rev-vdW-DF2": [-0.84, 0.0, 5.2, 5.1, 5.1], "r²SCAN+rVV10": [-0.96, 0.0, 5.2, 5.1, 5.1], "optB88-vdW": [-0.87, 0.0, 5.2, 5.1, 5.1], "RPBE": [-0.27, 0.0, 4.4, 4.1, 4.0]}, {"step": "CH3OH* → CH3O* + H*", "times": "3/2", "rev-vdW-DF2": [-1.57, 0.25, 11.6, 11.7, 11.9], "r²SCAN+rVV10": [-1.69, 0.25, 11.5, 11.7, 11.8], "optB88-vdW": [-1.58, 0.28, 11.2, 11.4, 11.6], "RPBE": [-1.29, 0.41, 9.8, 10.3, 10.6], "bonds_at_the_saddle": "O–H 1.18 Å", "log10_prefactor": 13.9}, {"step": "CH3O* → HCHO* + H*", "times": "3/2", "rev-vdW-DF2": [-0.23, 0.88, 5.1, 6.4, 7.4], "r²SCAN+rVV10": [-0.32, 0.88, 5.0, 6.3, 7.3], "optB88-vdW": [-0.11, 0.96, 4.1, 5.7, 6.7], "RPBE": [-0.08, 0.97, 4.0, 5.6, 6.6], "bonds_at_the_saddle": "C–H 1.55 Å", "log10_prefactor": 14.1}, {"step": "HCHO* → HCHO(g)", "times": "3/2", "rev-vdW-DF2": [2.39, 2.39, -7.8, -3.4, -0.4], "r²SCAN+rVV10": [2.68, 2.68, -10.8, -5.9, -2.5], "optB88-vdW": [2.33, 2.33, -7.1, -2.9, 0.0], "RPBE": [1.57, 1.57, 1.0, 3.8, 5.8], "log10_prefactor": 17.6}]}]}, "competing_reactions": {"fastest_steps_of_each_reactant_and_ligand": {"MoOCl3*": [{"step": "MoOCl3* → MoOCl2* + Cl*, with no saddle by assumption", "values": "as above"}, {"step": "MoOCl3* → MoOCl2* + Cl*", "rev-vdW-DF2": [-0.36, 0.2, 10.3, 10.6, 10.9], "r²SCAN+rVV10": [-0.29, 0.24, 9.9, 10.3, 10.6], "optB88-vdW": [-0.4, 0.18, 10.5, 10.9, 11.1], "RPBE": [-0.56, 0.17, 10.6, 10.9, 11.1], "bonds_at_the_saddle": "Mo–Cl 3.12 Å", "log10_prefactor": 12.4}, {"step": "MoOCl3* → MoCl3* + O*", "note": "In DFT further bonds parted beyond its top.", "rev-vdW-DF2": [0.12, 0.57, 6.6, 7.6, 8.4], "r²SCAN+rVV10": [0.18, 0.62, 6.0, 7.2, 8.0], "optB88-vdW": [0.08, 0.53, 7.0, 8.0, 8.7], "RPBE": [-0.21, 0.46, 7.8, 8.6, 9.2], "bonds_at_the_saddle": "Mo–O 2.72 Å", "log10_prefactor": 12.6}, {"step": "MoOCl3* → MoOCl3(g)", "rev-vdW-DF2": [5.36, 5.36, -37.1, -27.3, -20.4], "r²SCAN+rVV10": [5.81, 5.81, -41.9, -31.3, -23.8], "optB88-vdW": [5.28, 5.28, -36.2, -26.6, -19.8], "RPBE": [3.18, 3.18, -13.8, -8.1, -4.1], "log10_prefactor": 19.8}], "O2*": [{"step": "O2* → 2 O*", "rev-vdW-DF2": [-6.85, 0.08, 11.6, 11.7, 11.8], "r²SCAN+rVV10": [-7.38, 0.05, 11.9, 12.0, 12.1], "optB88-vdW": [-6.89, 0.08, 11.6, 11.8, 11.9], "RPBE": [-6.29, 0.14, 11.0, 11.2, 11.4], "bonds_at_the_saddle": "O–O 1.30 Å", "log10_prefactor": 12.4}, {"step": "O2* → O2(g)", "values": "as above"}], "CH3OH*": [{"step": "CH3OH* → CH3O* + H*", "values": "as above"}, {"step": "CH3OH* + O* → CH3O* + OH*", "rev-vdW-DF2": [-0.46, 0.17, 11.4, 11.5, 11.6], "r²SCAN+rVV10": [-0.53, 0.15, 11.6, 11.7, 11.7], "optB88-vdW": [-0.47, 0.19, 11.2, 11.3, 11.4], "RPBE": [-0.18, 0.4, 9.0, 9.5, 9.9], "bonds_at_the_saddle": "O–H 1.23 Å, H–O 1.19 Å", "log10_prefactor": 13.0}, {"step": "CH3OH* → CH3OH(g)", "rev-vdW-DF2": [0.84, 0.84, 7.7, 9.1, 10.0], "r²SCAN+rVV10": [0.96, 0.96, 6.4, 8.0, 9.1], "optB88-vdW": [0.87, 0.87, 7.4, 8.8, 9.8], "RPBE": [0.27, 0.27, 13.0, 13.1, 13.1], "log10_prefactor": 16.5}]}, "the_precursor_alone": {"about": "One dose and purge of the precursor on the clean face at 400 °C, in rev-vdW-DF2's simulation.", "gases_given_off_less_taken_up_per_nm2": {"MoOCl3(g)": -42000, "MoCl4(g)": 21000, "MoO2Cl2(g)": 21000, "MoOCl4(g)": 1.0, "MoOCl2(g)": 0.3, "MoCl3(g)": 0.089}, "left_on_each_nm2": {"O*": 8.6, "Cl*": 4.0}, "doubt": "For its gases to leave at 400 °C, the model's crowding has to weaken their binding: MoCl4's by at least 3.1 eV, MoO2Cl2's by at least 2.4 eV, MoOCl4's by at least 3.6 eV and MoOCl2's by at least 2.4 eV. On a real face they may stay, or react in another way.", "one_of_its_routes": "MoOCl3(g) → 1/2 MoCl4(g) + 1/2 MoO2Cl2(g)", "steps": [{"step": "MoOCl3(g) → MoOCl3*", "values": "as above"}, {"step": "MoOCl3* → MoOCl2* + Cl*, with no saddle by assumption", "times": "1/2", "values": "as above"}, {"step": "MoOCl3* + Cl* → MoOCl4*", "times": "1/2", "rev-vdW-DF2": [1.06, 1.06, 1.4, 3.3, 4.7], "r²SCAN+rVV10": [1.11, 1.11, 0.9, 3.0, 4.4], "optB88-vdW": [1.06, 1.06, 1.3, 3.3, 4.7], "RPBE": [0.89, 0.89, 3.2, 4.9, 6.0], "bonds_at_the_saddle": "Mo–Cl 2.58 Å", "log10_prefactor": 12.7}, {"step": "MoOCl4* → MoCl4* + O*", "times": "1/2", "note": "In DFT further bonds parted beyond its top.", "rev-vdW-DF2": [-1.16, 0.16, 10.8, 11.0, 11.2], "r²SCAN+rVV10": [-1.18, 0.18, 10.5, 10.8, 11.0], "optB88-vdW": [-1.22, 0.12, 11.1, 11.4, 11.5], "RPBE": [-1.12, 0.12, 11.1, 11.3, 11.5], "bonds_at_the_saddle": "Mo–O 2.56 Å", "log10_prefactor": 12.4}, {"step": "MoCl4* → MoCl4(g)", "times": "1/2", "rev-vdW-DF2": [5.74, 5.74, -42.1, -31.6, -24.3], "r²SCAN+rVV10": [5.91, 5.91, -43.9, -33.1, -25.5], "optB88-vdW": [5.64, 5.64, -41.0, -30.7, -23.5], "RPBE": [3.59, 3.59, -19.2, -12.7, -8.2], "log10_prefactor": 18.9}, {"step": "MoOCl2* + O* → MoO2Cl2*", "times": "1/2", "note": "In DFT further bonds parted beyond its top.", "rev-vdW-DF2": [0.33, 0.62, 5.9, 7.1, 7.9], "r²SCAN+rVV10": [0.31, 0.66, 5.4, 6.7, 7.5], "optB88-vdW": [0.39, 0.61, 6.0, 7.1, 7.9], "RPBE": [0.53, 0.61, 6.0, 7.1, 7.9], "bonds_at_the_saddle": "Mo–O 2.79 Å", "log10_prefactor": 12.5}, {"step": "MoO2Cl2* → MoO2Cl2(g)", "times": "1/2", "rev-vdW-DF2": [4.99, 4.99, -34.5, -25.3, -18.9], "r²SCAN+rVV10": [5.57, 5.57, -40.6, -30.4, -23.3], "optB88-vdW": [4.94, 4.94, -33.9, -24.9, -18.6], "RPBE": [2.88, 2.88, -12.0, -6.7, -3.1], "log10_prefactor": 18.6}]}, "by_thermodynamics": {"about": "Each reactant's most favourable overall reaction by itself or with the film, whatever its rate, among the calculated solids and this network's gases, by rev-vdW-DF2's free energy at 300 °C.", "MoOCl3": {"reaction": "Mo(s) + MoOCl3(g) → 3/2 MoCl2(s) + 1/2 MoO2(s)", "electronic energy, and free energy at 200, 300 and 400 °C with each gas at 1 bar, in eV": {"rev-vdW-DF2": [-2.56, -1.25, -0.99, -0.74], "r²SCAN+rVV10": [-2.8, -1.49, -1.23, -0.97], "optB88-vdW": [-2.76, -1.45, -1.2, -0.94], "RPBE": [-0.93, 0.38, 0.64, 0.9]}, "agreement": "The functionals disagree on the sign at 300 °C, where they differ by up to 1.87 eV, or 184% of its mean size."}, "O2": {"reaction": "Mo(s) + O2(g) → MoO2(s)", "electronic energy, and free energy at 200, 300 and 400 °C with each gas at 1 bar, in eV": {"rev-vdW-DF2": [-6.27, -5.32, -5.13, -4.94], "r²SCAN+rVV10": [-6.48, -5.53, -5.34, -5.15], "optB88-vdW": [-6.56, -5.61, -5.42, -5.23], "RPBE": [-5.19, -4.23, -4.04, -3.86]}, "agreement": "The functionals agree on the sign at 300 °C, where they differ by up to 1.38 eV, or 28% of its mean size."}, "CH3OH": {"reaction": "5/2 Mo(s) + CH3OH(g) → Mo2C(s) + 1/2 MoO2(s) + 2 H2(g)", "electronic energy, and free energy at 200, 300 and 400 °C with each gas at 1 bar, in eV": {"rev-vdW-DF2": [-1.41, -2.13, -2.19, -2.26], "r²SCAN+rVV10": [-1.32, -2.03, -2.09, -2.16], "optB88-vdW": [-1.53, -2.25, -2.31, -2.38], "RPBE": [-0.63, -1.35, -1.41, -1.48]}, "agreement": "The functionals agree on the sign at 300 °C, where they differ by up to 0.90 eV, or 45% of its mean size."}}, "decomposition_in_the_gas": {"method": "Single points in Gaussian bases in our DFT code, on PBE0-D3(BJ) structures, for the single steps that a search with the learned potential OrbMol-v2 found likeliest. Saddles have transition-state theory's rates, and bonds that break without one a ceiling, from rejoining at every collision. The rates are for 10 Pa of the vapour in 100 Pa of N2, and are forward ones alone, so less is lost where the products rejoin. Surfaces, chains and routes of several steps aren't counted, and can be far faster. Against 5 measured rates of silanes' and aluminium alkyls' eliminations at high pressure, the rates were off by a mean factor of 18.1 in ωB97M-V, 19.8 in PBE0-D3(BJ) and 86.0 in r²SCAN-D4. As free-energy barriers, in ωB97M-V, 8 differences between them of over 0.2 eV (0.68 on average) were 29% off, and 100% had the right sign. So ωB97M-V missed our pass mark (tenfold, with differences under 50% off and 85% right in sign). No transition metal's rate was checked, nor the slowing at low pressure. These rates aren't in the simulation.", "MoOCl3": {"fastest_at_400_°C": "MoOCl3 → MoOCl2 + Cl", "doubts": ["Some of these results are doubtful; see the notes after them."], "log10 of a ceiling on the calculated channels' forward rate per second at 200, 300 and 400 °C": {"ωB97M-V": [-18.6, -13.0, -9.1], "PBE0-D3(BJ)": [-19.8, -13.9, -9.9], "r²SCAN-D4": [-22.2, -15.8, -11.4], "ωB97M(2)": [-19.8, -13.9, -9.8], "CCSD(T)": [-18.5, -12.8, -9.0]}, "notes_on_the_results": {"doubts": ["The splitting of Mo2O2Cl6 isn't counted as decomposition. In ωB97M-V, 31.3% of the formula units in 10 Pa are single MoOCl3 at 100 °C, and 100% at 400 °C. The total lacks their reactions with each other, and the oligomers' own channels."]}}, "O2": {"fastest_at_400_°C": "O2 → 2 O", "log10 of a ceiling on the calculated channels' forward rate per second at 200, 300 and 400 °C": {"ωB97M-V": [-48.3, -38.7, -32.0], "PBE0-D3(BJ)": [-49.1, -39.4, -32.5], "r²SCAN-D4": [-51.4, -41.2, -34.1], "ωB97M(2)": [-47.9, -38.4, -31.7], "CCSD(T)": [-45.8, -36.6, -30.2]}}, "CH3OH": {"fastest_at_400_°C": "CH3OH → CH3 + OH", "log10 of a ceiling on the calculated channels' forward rate per second at 200, 300 and 400 °C": {"ωB97M-V": [-27.2, -20.1, -15.0], "PBE0-D3(BJ)": [-26.3, -19.3, -14.4], "r²SCAN-D4": [-24.5, -17.9, -13.2], "ωB97M(2)": [-27.5, -20.3, -15.2], "CCSD(T)": [-26.8, -19.7, -14.8]}}}}, "simulated_growth": {"about": "Simulated every 25 °C. Growth is the metal's atoms a nm² in the last cycle, and counts from 0.15. It's unlimited, as in chemical vapour deposition, if it's over 30 or if a dose of the precursor by itself still deposits over a quarter as much after 200 to 1,900 s of it, on the shared steps, which lack any traps or routes that this cycle's add. That deposit may then still be changing, by tenfold or more. What one reactant deposits otherwise is named at about that share, and etching is a net loss of the metal. Such rates assume an endless supply of gas. Self-limited growth needn't be saturated, since the cycle may clear the residues that stop a reactant by itself. A window is where growth is self-limited, the metal's share of the deposit is within 9 at.% of the film's, the precursor doesn't go on depositing with its residues, and no foreign solid is named. One is named only if it's favoured at the end of every dose (in unlimited growth, of the precursor's), among the elements and the incomplete set of compounds, nearly all binary, that were calculated. The face also has to hold over one atom a nm² of each of its foreign elements, even if only in whole ligands, so a solid may be favoured within a window too. Of several, the one that gains most for each of its atoms is named, though another may be more stable. All four functionals put every checked deposition from a halide, a carbonyl or RuO4 too far uphill, by about half of its enthalpy's mean size, so a lack of growth, or etching, may be false even where they agree.", "doubt": "MoCl3 or MoCl4 or MoOCl2 leaves as fast as its vapour pressure in the model allows at 50 to 150 and 350 to 375 °C in optB88-vdW. That rate is an upper bound, and the pressure can be several powers of ten off, so any etching, onset or end of growth there is unsure. Near or below the simulated amounts of O*, DFT's layers rebuild the face or react, so their saturation is unsure, and a real face may go on reacting.", "rev-vdW-DF2": {"outcomes": {"50 to 650 °C": "no growth of Mo, with solid MoO2 favoured"}, "°C": [100, 150, 200, 250, 300, 350, 400], "Mo in a cycle": [0, 0, 0, 0, 0, 0, 0], "Mo from the precursor alone": [0, 0, 0.0059, 0.13, 0.14, 0.14, 0.18], "at_400_°C_where_the_cycles_give_no_growth": {"left_on_each_nm2": {"O*": 15}}}, "r²SCAN+rVV10": {"outcomes": {"50 to 650 °C": "no growth of Mo, with solid MoO2 favoured"}, "°C": [100, 150, 200, 250, 300, 350, 400], "Mo in a cycle": [0, 0, 0, 0, 0, 0, 0], "Mo from the precursor alone": [0, 0, 0, 0, 0, 0, 0], "at_400_°C_where_the_cycles_give_no_growth": {"left_on_each_nm2": {"O*": 15}}}, "optB88-vdW": {"outcomes": {"50 to 650 °C": "no growth of Mo, with solid MoO2 favoured"}, "°C": [100, 150, 200, 250, 300, 350, 400], "Mo in a cycle": [0, 0, 0, 0, 0, 0, 0], "Mo from the precursor alone": [0, 0.0054, 0.0056, 0.067, 0.069, 0.081, 0.076], "at_400_°C_where_the_cycles_give_no_growth": {"left_on_each_nm2": {"O*": 16}}}, "RPBE": {"outcomes": {"50 to 650 °C": "no growth of Mo, with solid Mo4O11 favoured"}, "°C": [100, 150, 200, 250, 300, 350, 400], "Mo in a cycle": [0, 0, 0, 0, 0, 0, 0], "Mo from the precursor alone": [0, 0, 0, 0, 0, 0, -2.0], "at_400_°C_where_the_cycles_give_no_growth": {"left_on_each_nm2": {"O*": 14}}}, "rev-vdW-DF2, if every adsorbate crowds every other": {"50 to 650 °C": "no growth of Mo, with solid MoO2 favoured"}, "rev-vdW-DF2, if a metal atom can join or leave the film with one halogen, as at a kink": {"50 to 650 °C": "no growth of Mo, with solid MoO2 favoured"}}, "one_simulated_cycle": {"about": "Cycle 21 of rev-vdW-DF2's simulation at 400 °C, on each nm². Only the largest amounts are given.", "doses": [{"dose": "MoOCl3", "gases_given_off_less_taken_up": {"O2(g)": 0.0087}, "left_after_its_purge": {"O*": 15}}, {"dose": "O2", "gases_given_off_less_taken_up": {"O2(g)": -0.049}, "left_after_its_purge": {"O*": 15}}, {"dose": "CH3OH", "gases_given_off_less_taken_up": {"O2(g)": 0.04}, "left_after_its_purge": {"O*": 15}}]}, "simulated_window_up_to_400_°C": {"rev-vdW-DF2": "none", "r²SCAN+rVV10": "none", "optB88-vdW": "none", "RPBE": "none", "agreement": "No functional has one.", "rev-vdW-DF2, if every adsorbate crowds every other": "none", "rev-vdW-DF2, if the steps whose tops weren't found have no barrier": "none", "rev-vdW-DF2, if a metal atom can join or leave the film with one halogen, as at a kink": "none"}}